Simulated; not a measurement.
{"formula": "La4Ti5Si4O22", "space_group": "C2/m", "property": "surface energy and band edges", "of": {"face": "(2 0 -1)", "terminations": ["3 O, with La at 0.35 Å beneath it as cut", "Si, with O at 0.27 Å beneath it as cut"]}, "method": {"name": "r²SCAN+U (U = 1.4 eV on Ti) on a slab", "program": "dft"}, "notes": ["The slab's two sides differ, so its energy and stress are their means, and any pair of numbers is in the order of the terminations.", "With a U, the d or f electrons at a face may have several states, and no other was sought.", "The slab is bare and stoichiometric. A learned potential (PET-OMat) chose its cut.", "The remaining notes are on the crystal's structure and ground state.", "r²SCAN+U can choose the wrong magnetic order, or give one to a crystal that really has none.", "A U can give moments to a compound with one d electron that really has none, as it does the metal SrVO₃, and VO₂, whose ions really pair."], "caution": "Some of these results are doubtful; see the notes after them.", "structure": {"cell": {"a": 13.616, "b": 5.727, "c": 11.164, "beta": 100.71}, "sites": [["La", "4i", 0.1432, 0, 0.2585], ["La", "4i", 0.4298, 0, 0.2544], ["Ti", "2a", 0, 0, 0], ["Ti", "2b", 0, 0.5, 0], ["Ti", "2c", 0, 0, 0.5], ["Ti", "4e", 0.25, 0.25, 0], ["Si", "4i", 0.2038, 0, 0.7294], ["Si", "4i", 0.3608, 0, 0.544], ["O", "4i", 0.0901, 0, 0.6584], ["O", "4i", 0.1498, 0, 0.0214], ["O", "4i", 0.2806, 0, 0.6356], ["O", "4i", 0.3116, 0, 0.4031], ["O", "4i", 0.3592, 0, 0.0262], ["O", "8j", 0.0218, 0.2563, 0.1311], ["O", "8j", 0.0709, 0.2683, 0.4131], ["O", "8j", 0.2245, 0.2347, 0.8117]], "relaxed_in": "r²SCAN+U (U = 1.4 eV on Ti)", "starting_structure": "a calculated one from the Materials Project", "slab": {"atoms": 105, "thickness_A": 18.8, "surface_cell": {"a": 5.73, "b": 12.28, "gamma": 103.4}}}, "values": {"mean_surface_energy_J_per_m2": null, "ionisation_energy_eV": null, "electron_affinity_eV": null}, "ground_state": {"method": "r²SCAN+U", "program": "dft", "energy_above_hull_meV_per_atom": 0, "magnetic_order": "ferrimagnetic", "kind_of_order_is_decided_in_this_method": false}, "notes_on_the_results": {"notes": ["Those differ slightly, which adds to the error of any difference between the runs, and can by itself fail a check.", "As cut, the slab has an electric field inside, from a polar cut or from charge that passes between its sides, and it wasn't relaxed. Another termination of this face needn't have one. Such a field tilts a slab's levels, and makes its energy depend on its thickness. So its figures are unreliable, and none is given as a value.", "The cut breaks 11.7 La–O (2.46 to 2.67 Å), 2.9 Si–O (1.61 to 1.63 Å) and 2.9 Ti–O (1.99 to 2.01 Å) bonds per nm², for the two new faces together.", "The remaining notes are on the crystal's structure and ground state.", "The magnetic order is undecided, since the lowest states are too close to rank with confidence."], "on_the_method": {"known_error": "None applies, since it gives no value."}}, "run_times": {"this_property": ["The learned potential PET-OMat, first guess at the structure, which DFT may not use (35 atoms): 9 s on 4 vCPUs (Intel Xeon).", "The learned potential PET-OMat, screening and relaxations of candidate slabs, 6 runs: from 11 s (at most 96 atoms) to 15 min (at most 200 atoms, 8 faces) on 16 vCPUs, summing to 46 min.", "r²SCAN+U single point, with its SCF unconverged, 2 runs (105 atoms, 15 k-points, spin-polarised, cell with vacuum): 40 to 65 min each on 32 vCPUs (AMD EPYC).", "r²SCAN+U single point, out of memory (105 atoms, 15 k-points, spin-polarised, cell with vacuum): 10 s on 32 vCPUs (AMD EPYC).", "r²SCAN+U single point, 13 runs (spin-polarised): from 41 s (35 atoms, 90 k-points) to 31 min (70 atoms, 80 k-points, cell with vacuum) on 16 vCPUs (AMD EPYC), summing to 1.7 h.", "r²SCAN+U single point (105 atoms, 50 k-points, spin-polarised, cell with vacuum): 18 min on 32 vCPUs (AMD EPYC).", "r²SCAN+U relaxation in a fixed cell, 2 runs (spin-polarised): 4.0 min (35 atoms, 108 k-points, 6 steps) and 67 min (140 atoms, 4 k-points, cell with vacuum, 26 steps) on 16 vCPUs.", "r²SCAN+U relaxation in a fixed cell (210 atoms, 4 k-points, spin-polarised, cell with vacuum, 14 steps): 15 min on 32 vCPUs (AMD EPYC).", "r²SCAN+U single point with band energies (210 atoms, 9 k-points, bands at 14 k-points, spin-polarised, cell with vacuum): 18 min on 32 vCPUs (AMD EPYC).", "r²SCAN+U single point with band energies, 2 runs (35 atoms, bands at 1 k-point, spin-polarised): 18 s (18 k-points) and 33 s (48 k-points) on 16 vCPUs (AMD EPYC).", "HSE06 single point with band energies, 2 runs (35 atoms, 18 k-points, bands at 2 k-points, spin-polarised): 19 to 23 min each on 16 vCPUs (AMD EPYC).", "PBEsol+U single point, 2 runs (35 atoms, 6 k-points, spin-polarised): 18 to 30 s each on 4 vCPUs (AMD EPYC).", "PBEsol+U search for the lowest filling of the orbitals (35 atoms, 6 k-points, spin-polarised, light settings): 3.5 min on 4 vCPUs (AMD EPYC).", "HSE06 single point (140 atoms, 4 k-points, spin-polarised, cell with vacuum): 18 h on 32 vCPUs (Intel Xeon).", "r²SCAN+U single point, 2 runs (105 atoms, spin-polarised, cell with vacuum): 32 min (15 k-points) and 78 min (50 k-points) on 32 vCPUs.", "Together these used 793 vCPU-hours.", "These runs were for 6 cuts of its faces together."]}}